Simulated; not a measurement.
{"formula": "Hf2CS", "space_group": "P6_3/mmc", "property": "electric field gradients and quadrupole couplings", "method": {"name": "r²SCAN", "program": "dft", "known_error": "In our tests on 74 crystals, 83 quadrupole couplings of various elements lay typically 10% from the measured ones, and within 25% four times in five, though small ones can be far off."}, "notes": ["The gradients are for atoms at rest. Vzz is the tensor's principal value of largest size. A coupling is the size of eQVzz/h, for the isotope's tabulated quadrupole moment Q (Stone, IAEA, INDC(NDS)-0833, 2021).", "Spin–orbit coupling is left out, which can move the gradients at and beside Hf. In our tests it moved some heavy elements' by next to nothing, and Bi's in Bi₂Se₃ by over half."], "caution": "Some of these results are doubtful; see the notes after them.", "values": {"sites": {"Hf": {"Vzz_1e21_V_per_m2": 3.28, "asymmetry": 0.0, "isotope": "177Hf", "quadrupole_coupling_size_MHz": 267, "highest_NQR_line_MHz": 57.2}, "C": {"Vzz_1e21_V_per_m2": 0.41, "asymmetry": 0.0}, "S": {"Vzz_1e21_V_per_m2": 3.21, "asymmetry": 0.0, "Vzz_axis": "along c", "isotope": "33S", "quadrupole_coupling_size_MHz": 5.39, "highest_NQR_line_MHz": 2.7}}}, "structure": {"cell": {"a": 3.378, "c": 12.021}, "sites": [["Hf", "4f", "1/3", "2/3", 0.5996], ["C", "2a", 0, 0, 0], ["S", "2c", "1/3", "2/3", 0.25]], "relaxed_in": "r²SCAN", "starting_structure": "a calculated one from the Materials Project"}, "ground_state": {"method": "r²SCAN", "program": "dft", "energy_above_hull_meV_per_atom": 0, "magnetic_order": "none"}, "notes_on_the_results": {"notes": ["By Löwdin's projections, S's p orbital along the axis of Vzz holds 1.51 electrons, and the two across it 1.57 each on average. These counts move charge from anions to cations, so they compare only between sites with like neighbours, and to about 0.03 electron. In our tests an imbalance of under 0.2 electron followed the gradient poorly.", "At Hf and C, a coarser mesh of k-points may change the gradient by up to a quarter, or by 0.04 × 10²¹ V/m² where it is small."]}, "run_times": {"this_property": ["r²SCAN single point with electric field gradients (8 atoms, 4,032 k-points): 14 s on 16 vCPUs (AMD EPYC).", "r²SCAN single point with electric field gradients (8 atoms, 2,166 k-points): 25 s on 4 vCPUs (AMD EPYC).", "r²SCAN single point (8 atoms, 900 k-points): 20 s on 4 vCPUs (AMD EPYC).", "Together these used 6.7 vCPU-minutes."]}}